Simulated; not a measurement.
{"formula": "LiH", "space_group": "Fm-3m", "property": "point defect", "of": {"defect": "Cr on Li's site"}, "method": {"name": "r²SCAN supercell at one k-point, searched from several starting structures in PBEsol, corrected for its size, and set against HSE06's band edges", "program": "VASP 6.6.1, with our DFT code for the band edges and the permittivity, and pydefect 0.10.1 for the correction", "known_error": "Twenty-nine levels of Ti to Cu, nearly all in tetrahedral semiconductors, were 0.2 eV from measured ones on average, but both in gaps of over 3.5 eV were 0.8 too high; formation energies were 0.5 eV off for Schottky and Frenkel pairs, nearly all in halides, and a like calculation of neutral oxygen vacancies was 0.8 eV off."}, "notes": ["Aligned by the mean electrostatic potential, HSE06's valence-band top lies 0.40 eV below r²SCAN's, and its conduction-band bottom 0.07 eV below r²SCAN's, whose gap is 3.64 eV with the supercell's settings. Unless it is said below, a deep level stays put while those edges move, so its depth changes by that edge's shift.", "The remaining notes are on the crystal's structure and ground state.", "The gap in r²SCAN is typically 20 to 30% too narrow, by our tests."], "caution": "The crystal's structure or ground state is in some doubt; see the notes after the results.", "values": {"host_band_gap_eV": 3.97, "stable_charges": [5, 4, 2, 1, 0], "transition_levels": [{"charges": "+5/+4", "above_valence_band_eV": 0.16, "below_conduction_band_eV": 3.81}, {"charges": "+4/+2", "above_valence_band_eV": 0.34, "below_conduction_band_eV": 3.63}, {"charges": "+2/+1", "above_valence_band_eV": 2.32, "below_conduction_band_eV": 1.65}, {"charges": "+1/0", "above_valence_band_eV": 3.1, "below_conduction_band_eV": 0.88}], "formation_energy_with_fermi_level_at_valence_band_top_eV": {"+5": -4.38, "+4": -4.22, "+3": -3.77, "+2": -3.55, "+1": -1.23, "0": 1.86, "-1": 6.18}, "formation_energy_with_fermi_level_in_mid_gap_eV": 0.42, "growth_for_these_energies": {"favours_the_defect": "most", "chemical_potentials_from_elements_at_0_K_eV": {"Cr": 0.0, "Li": -0.23}, "in_equilibrium_with": ["elemental Cr", "H₂ gas at 1000 K and 1 bar"]}, "unpaired_electrons": {"+5": 0, "+4": 1, "+2": 3, "+1": null, "0": null}, "capture_of_a_carrier": {"charge_before": 1, "captures": "hole", "zero_phonon_line_eV": 2.32, "relaxation_energy_eV": 0.72, "mean_phonon_energy_meV": 127, "huang_rhys_factor": 5.6, "classical_barrier_to_nonradiative_capture_eV": 0.9, "emission_peak_if_radiative_eV": 1.6, "emission_width_at_300_K_eV": 0.71}}, "structure": {"cell": {"a": 4.005}, "sites": [["Li", "4a", 0, 0, 0], ["H", "4b", 0.5, 0.5, 0.5]], "relaxed_in": "r²SCAN", "starting_structure": "a measured one, of the deuterated compound, from the Crystallography Open Database"}, "ground_state": {"method": "r²SCAN", "program": "our DFT code", "energy_above_hull_meV_per_atom": 0, "magnetic_order": "none"}, "notes_on_the_results": {"notes": ["Charges from +5 to −1 were calculated, in a supercell of 96 atoms whose images lie 9.8 Å apart. There, at one mean-value k-point, away from Γ, VASP relaxed 38 defect structures with PBEsol, and then, with r²SCAN, the best at each charge that the defect held. A relaxation stops, often at its first step in the second functional, once it is predicted to gain under 4 meV more in the first or 8 meV in the second, and that gain is counted. One that runs out of steps may have up to 50 meV left. The size correction (after Kumagai and Oba) uses a static permittivity of 13.4.", "The level (+4/+2) takes more than one electron at once (negative U), and there the charge +3 lies 0.12 eV higher. No negative state was found to be stable in the gap (though the crossing (0/−1) lies only 0.35 eV inside the conduction band).", "At a charge of +2, with three unpaired electrons and 94% of the atoms' spin on one Cr, it has 6 H at 1.74 to 1.77 Å, where Li had 6 H at 2.00 Å. At a charge of +4, with one unpaired electron and 86% of the atoms' spin on one Cr, it has 8 H at 1.62 to 1.67 Å, where Li had 6 H at 2.00 Å, and lies 0.4 Å off the site, and 2 H atoms have moved 1.5 Å towards the defect's site. At a charge of +1, with two unpaired electrons and 94% of the atoms' spin on one Cr, it has 6 H at 1.81 Å, where Li had 6 H at 2.00 Å. At a charge of +5, it has 9 H at 1.57 to 1.64 Å, where Li had 6 H at 2.00 Å, and lies 0.4 Å off the site, and 3 H atoms have moved 1.5 to 1.7 Å towards the defect's site. At a charge of 0, with five unpaired electrons and 93% of the atoms' spin on one Cr, it has 6 H at 2.02 Å, where Li had 6 H at 2.00 Å.", "At a charge of +1 the defect can capture a hole from the valence-band top, which frees 2.32 eV. The atoms then move, by 0.7 amu^½ Å in mass-weighted distance, and give 0.72 eV to phonons, so the emission peaks at 1.60 eV. Of that relaxation, 0.37 eV is the correction for the cell's size, mostly for the ions' polarisation beyond it. The motion and its forces are only those within the cell. By the forces that set off that motion, the phonons' mean energy is 127 meV, and so the Huang–Rhys factor is 5.6. That makes the band 0.71 eV wide at half its height in the cold, and 0.71 eV at 300 K. The two states' parabolas cross 0.90 eV up, which is the classical barrier to capture without light. Any error in HSE06's gap passes into these energies. Stiff modes rule the phonons' mean energy, so the Huang–Rhys factor is a lower bound. This isn't the light of a transition within Cr's own d or f shells, which wasn't calculated. In our tests in GaN, this method's emission peaks were 0.15 to 0.9 eV too low.", "Where Cr has a partly filled d or f shell, its levels are less sure, since r²SCAN misplaces such a shell. The spin isn't settled, since with four unpaired electrons the charge of +1 lies only about 0.07 eV higher than with two; and with one unpaired electron the charge of 0 lies only about 0.14 eV higher than with five. That near the valence-band top, and at so high a charge, (+5/+4) may not lie in the gap at all, given the error of the correction for the cell's size. At a charge of +5 the correction for the cell's size is 4.6 eV. It takes the charge as a point, and hasn't been tested here at so high a charge, so what rests on that state is less sure than usual.", "H₂ is taken as no richer than at 1000 K and 1 bar, and all else is at 0 K. With the Fermi level less than 1.77 eV above the valence-band top its energy is below zero, so it would form until it had pushed the Fermi level back.", "The size correction reaches 4.6 eV, so the energy at a charge of +5, +4 and +3 is less sure. The level (+5/+4) lies inside r²SCAN's own valence band, and would leave the gap if it moved with that edge to HSE06's. The level (+4/+2) lies inside r²SCAN's own valence band, and would leave the gap if it moved with that edge to HSE06's. Only the nearest neighbours are listed, so longer bonds may be left out. HSE06 often makes so wide a gap too narrow, by a few tenths of an eV or, in the widest, by over 2 eV, so levels may lie further from one edge or both than is given, and one just inside the true gap may be missed. The edges' error also passes into the formation energies of charged states, and of those with a shallow or localised carrier.", "The remaining notes are on the crystal's structure and ground state.", "Its volume ends 5% smaller than in the measured structure from which it began, which is beyond the usual error."]}, "run_times": {"this_property": ["Our DFT code, r²SCAN single point (2 atoms, 8×8×8 k-mesh): 3 s on 4 vCPUs (Intel Xeon).", "Our DFT code, HSE06 single point with band energies (2 atoms, 7×7×7 k-mesh, bands at 1 k-point): 3 s on 16 vCPUs (Intel Xeon).", "Our DFT code, r²SCAN single point with band energies (2 atoms, 10×10×10 k-mesh, bands at 4 k-points): 3 s on 4 vCPUs (Intel Xeon).", "Our DFT code, r²SCAN DFPT Γ-point phonons, permittivity and Born charges with their ground state (2 atoms, 8×8×8 k-mesh, 12×12×12 k-mesh for the density and further k-points of its own for the field's response): 8 s on 4 vCPUs (Intel Xeon).", "pydefect, finite-size charge corrections, 45 runs: 2 to 3 s each on 4 vCPUs (Intel Xeon), summing to 97 s.", "Its runs, timed or not, include those on the perfect crystal, and any on an element, but not those behind its hull of competing phases."]}}